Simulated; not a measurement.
{"material": "amorphous SiO₂/largely crystalline HfO₂ with an oxide layer of 75% Cs and 25% Ga", "family": "dipole layers between amorphous silica and largely crystalline hafnia", "design": {"dopant": "Ga", "codopant": "Cs", "share": 75}, "added_cations_1e14_per_cm2": {"Cs": 5.44, "Ga": 1.81}, "method": "Learned potentials made this structure. NEP89 quenched the two films, and PET-MAD relaxed them, and then, with every mass set to 25 u, melted the middle of the stack at 5000 K, held it at 3200 K for 4.5 ps, cooled it to 1400 K in 9 ps and then to 100 K, and relaxed it. r²SCAN at 500 eV (PAW, Γ point, dipole correction) then relaxed it for up to 12 steps, towards 0.12 eV/Å. Atoms tagged 0 stayed where the potentials put them, and those tagged 2 moved as one body. The undoped stacks' and crystalline oxides' values were calculated beforehand in the DFT code, with the same PAW files. A threshold shift is the vacuum step of a blank, which is the same stack with a layer of HfO₂, less this stack's.", "check_against_measurements": "This method missed its check: for six elements, differences between mean shifts were 0.32 V off, where 0.25 was allowed and predicting no change gives 0.44. That supports a large change's direction, and not its size. The other quantities are unchecked. No measured shift was compared for Cs. No measured shift was compared for Ga.", "limits": "There is no silicon channel, gate metal or fixed charge, and the layer was put at the interface by hand. The potentials have no explicit long-range electrostatics. PET-MAD's energies favour large dipoles more than r²SCAN's do, so it probably exaggerates differences between layers. The slab's free faces can set its gap. The melt's height is fixed by an assumed volume for each oxide, which the added thickness mostly repeats.", "note": "This is one small glass. Its step scatters from glass to glass by 0.6 to 1.2 V, depending on the layer, so only the mean of many is a prediction. A state's shares are as the DFT code divides it among the atoms, and another division would give other shares.", "zero_of_the_shifts": "The blank only adds HfO₂ to HfO₂, which should shift nothing, yet its vacuum step lies 0.26 ± 0.05 V from that of the stack with no layer, for an unknown cause. So the zero of these shifts is unsure by about that much, and those from the blank were mostly more negative than the measured ones.", "threshold_shift_of_all_cells_V": {"mean": -1.679, "standard_error": 0.126, "cells": 123, "mean_from_the_stack_with_no_layer": -1.419}, "r2SCAN": {"vacuum_step_hafnia_less_silica_eV": 0.198, "slab_gap_eV": 3.564, "highest_filled_state_shares": {"Si": 0.0, "O": 0.89, "Hf": 0.06, "Cs": 0.05, "Ga": 0.0}, "lowest_empty_state_shares": {"Si": 0.28, "O": 0.67, "Hf": 0.01, "Cs": 0.03, "Ga": 0.01}, "threshold_shift_V": -2.173, "largest_force_left_eV_per_angstrom": 0.109, "dopants": {"Cs": {"effective_coordination_number": 5.82, "oxygen_bond_angstrom": 3.091, "share_of_its_oxygens_on_Si": 0.56, "share_of_its_oxygens_on_Hf": 0.41}, "Ga": {"effective_coordination_number": 3.88, "oxygen_bond_angstrom": 1.839, "share_of_its_oxygens_on_Si": 0.29, "share_of_its_oxygens_on_Hf": 0.57}}, "Si_O_Si_bridges": 46, "oxygens_on_one_Si": 4, "O_O_bonds": 0}, "structure_from_the_learned_potentials": {"cell_angstrom": [10.5, 10.5, 30.0], "elements": "Si Si O O O Si O Si Si O O Si O O Si O O O O O O Si O O Si Si Si Si O O O Si O O O O Si O Si O O O O O Si O O O Si O O Si O Si O O Si O O O Si O Si O O O O O Si O Si O O O O Hf O Hf O Hf O O Hf O Hf Hf O O Hf O O O Hf O Hf O Hf O O O Hf O Hf O Hf Hf O Hf O O O O O O O O O O O O Hf O O O O Hf Hf O O Hf O O O Hf Hf Hf O Hf O O Hf O O O Cs O Cs Cs O O Cs Cs O Ga O O Cs Ga", "tags": "01101100010001111011011010111101100111011111110010010011101000001100010021211111222212222112121221111122111221211121212122121212122221222111221111111111111111", "positions_angstrom": [[5.265, 9.789, 6.272], [7.545, 5.756, 9.286], [1.268, 5.912, 13.717], [4.364, 3.748, 6.677], [8.675, 5.434, 10.427], [1.338, 4.68, 12.668], [2.082, 4.79, 7.328], [4.171, 7.804, 8.286], [0.012, 1.104, 6.999], [3.702, 9.84, 11.964], [4.382, 6.175, 8.005], [0.307, 8.926, 6.008], [2.952, 1.602, 7.482], [9.808, 9.745, 14.166], [9.416, 8.406, 11.419], [8.128, 3.742, 13.33], [6.63, 5.725, 12.566], [5.263, 8.869, 7.65], [9.654, 3.117, 11.087], [9.557, 10.008, 11.578], [6.665, 4.502, 8.798], [3.879, 8.301, 11.498], [1.791, 2.933, 9.215], [0.81, 10.486, 6.111], [10.224, 0.162, 12.921], [8.231, 9.89, 6.245], [1.392, 7.473, 13.264], [6.651, 7.039, 11.685], [5.358, 3.548, 13.254], [1.318, 0.459, 12.528], [0.596, 0.721, 8.497], [6.678, 4.474, 13.638], [9.371, 1.504, 13.184], [3.448, 6.298, 5.636], [4.139, 8.991, 5.346], [7.974, 7.935, 12.029], [2.736, 0.614, 11.721], [6.944, 2.597, 10.756], [2.056, 1.378, 8.815], [2.715, 7.513, 12.289], [9.4, 8.18, 9.822], [1.485, 8.24, 14.666], [6.576, 6.817, 10.08], [6.662, 4.968, 15.126], [10.008, 4.521, 10.369], [3.618, 1.873, 12.196], [1.498, 8.148, 5.217], [10.365, 4.466, 8.804], [9.399, 3.016, 12.685], [6.758, 9.815, 5.586], [2.825, 8.132, 7.427], [5.976, 3.338, 9.799], [8.307, 6.558, 8.097], [2.994, 7.885, 5.82], [3.921, 8.102, 9.873], [2.63, 0.608, 10.092], [4.19, 3.409, 12.132], [8.932, 0.849, 6.636], [0.129, 7.757, 12.258], [9.318, 9.075, 5.318], [3.603, 5.219, 6.897], [0.397, 2.699, 6.889], [4.455, 2.186, 7.284], [5.073, 0.924, 6.447], [4.66, 3.918, 10.664], [0.754, 5.138, 11.217], [5.297, 2.321, 8.683], [10.45, 8.149, 7.426], [1.056, 3.74, 7.997], [5.345, 7.918, 12.078], [9.045, 8.014, 8.256], [8.076, 9.159, 7.678], [2.19, 5.719, 24.724], [3.776, 7.397, 19.0], [9.186, 5.719, 24.72], [9.139, 8.531, 19.032], [5.703, 7.135, 20.658], [3.956, 6.063, 20.625], [0.561, 7.502, 19.047], [7.419, 0.66, 20.611], [9.179, 2.909, 24.78], [2.185, 0.468, 24.73], [0.437, 1.76, 24.358], [0.441, 0.507, 22.774], [9.058, 3.363, 19.39], [9.192, 9.598, 23.26], [9.191, 0.47, 24.731], [0.436, 3.233, 22.971], [3.938, 7.009, 24.356], [7.419, 4.625, 19.133], [5.698, 9.902, 21.019], [5.688, 8.158, 24.783], [7.456, 6.089, 20.572], [5.683, 0.468, 24.716], [2.229, 8.585, 19.533], [7.446, 0.501, 22.774], [2.189, 4.346, 23.252], [9.302, 1.884, 20.717], [2.236, 4.64, 21.081], [7.486, 9.903, 19.036], [5.728, 3.328, 19.653], [5.538, 8.745, 17.123], [9.183, 4.344, 23.254], [7.424, 5.755, 22.774], [0.446, 5.98, 20.617], [3.992, 0.741, 20.635], [0.654, 10.296, 18.928], [5.681, 4.348, 23.256], [2.19, 2.911, 24.78], [9.213, 7.124, 20.677], [2.188, 8.161, 24.782], [9.558, 8.662, 16.999], [2.195, 7.159, 20.976], [7.296, 2.129, 19.128], [7.442, 8.479, 22.971], [2.035, 1.879, 20.567], [5.683, 5.716, 24.734], [9.241, 9.82, 21.0], [3.926, 0.499, 22.768], [4.144, 2.165, 19.143], [5.689, 9.59, 23.253], [5.68, 2.909, 24.78], [3.853, 9.925, 19.137], [3.939, 8.475, 22.963], [1.109, 0.238, 16.14], [3.933, 1.759, 24.35], [2.397, 3.419, 19.302], [3.935, 3.223, 22.955], [5.681, 4.648, 21.157], [7.437, 7.008, 24.358], [0.441, 8.479, 22.961], [0.442, 5.756, 22.769], [7.43, 3.229, 22.961], [0.405, 0.65, 20.741], [0.441, 7.012, 24.352], [2.19, 9.597, 23.254], [3.942, 5.752, 22.772], [5.678, 8.625, 18.999], [2.151, 9.86, 21.146], [9.178, 4.626, 21.118], [7.434, 1.762, 24.352], [9.193, 8.159, 24.783], [4.048, 4.675, 19.091], [5.72, 1.899, 21.079], [4.064, 6.076, 16.256], [9.709, 2.282, 17.829], [6.691, 10.467, 10.238], [3.899, 0.591, 16.192], [0.297, 3.623, 13.332], [1.928, 2.598, 17.592], [9.925, 5.034, 16.154], [7.756, 0.917, 16.291], [0.427, 4.472, 19.184], [0.696, 1.246, 17.552], [7.503, 7.37, 18.856], [2.883, 4.266, 12.595], [7.333, 7.799, 15.208], [0.235, 9.234, 15.69]]}, "structure_after_r2SCAN": {"cell_angstrom": [10.5, 10.5, 30.0], "elements": "Si Si O O O Si O Si Si O O Si O O Si O O O O O O Si O O Si Si Si Si O O O Si O O O O Si O Si O O O O O Si O O O Si O O Si O Si O O Si O O O Si O Si O O O O O Si O Si O O O O Hf O Hf O Hf O O Hf O Hf Hf O O Hf O O O Hf O Hf O Hf O O O Hf O Hf O Hf Hf O Hf O O O O O O O O O O O O Hf O O O O Hf Hf O O Hf O O O Hf Hf Hf O Hf O O Hf O O O Cs O Cs Cs O O Cs Cs O Ga O O Cs Ga", "tags": "01101100010001111011011010111101100111011111110010010011101000001100010021211111222212222112121221111122111221211121212122121212122221222111221111111111111111", "positions_angstrom": [[5.265, 9.789, 6.272], [7.554, 5.753, 9.296], [1.355, 5.959, 13.613], [4.364, 3.748, 6.677], [8.683, 5.418, 10.429], [1.365, 4.682, 12.622], [2.082, 4.79, 7.328], [4.171, 7.804, 8.286], [0.012, 1.104, 6.999], [3.665, 9.801, 11.967], [4.382, 6.175, 8.005], [0.307, 8.926, 6.008], [2.952, 1.602, 7.482], [10.161, 9.823, 14.089], [9.535, 8.439, 11.394], [8.127, 3.768, 13.261], [6.648, 5.805, 12.644], [5.263, 8.869, 7.65], [9.687, 3.11, 11.069], [9.626, 10.044, 11.534], [6.665, 4.502, 8.798], [4.001, 8.307, 11.469], [1.787, 2.929, 9.216], [0.81, 10.486, 6.111], [10.346, 0.253, 12.82], [8.231, 9.89, 6.245], [1.599, 7.488, 13.115], [6.758, 7.084, 11.722], [5.393, 3.592, 13.212], [1.377, 0.656, 12.362], [0.596, 0.721, 8.497], [6.707, 4.499, 13.656], [9.406, 1.526, 13.136], [3.448, 6.298, 5.636], [4.139, 8.991, 5.346], [8.133, 7.911, 12.049], [2.83, 0.639, 11.649], [6.945, 2.611, 10.739], [2.056, 1.378, 8.815], [2.904, 7.352, 12.138], [9.431, 8.19, 9.805], [1.877, 8.318, 14.44], [6.628, 6.819, 10.121], [6.682, 4.898, 15.164], [10.02, 4.519, 10.363], [3.796, 1.842, 12.088], [1.498, 8.148, 5.217], [10.365, 4.466, 8.804], [9.413, 3.048, 12.67], [6.758, 9.815, 5.586], [2.825, 8.132, 7.427], [5.975, 3.348, 9.784], [8.307, 6.558, 8.097], [2.994, 7.885, 5.82], [4.007, 8.143, 9.851], [2.727, 0.593, 10.024], [4.24, 3.415, 12.094], [8.932, 0.849, 6.636], [0.332, 7.837, 12.134], [9.318, 9.075, 5.318], [3.603, 5.219, 6.897], [0.397, 2.699, 6.889], [4.455, 2.186, 7.284], [5.073, 0.924, 6.447], [4.683, 3.969, 10.634], [0.778, 5.143, 11.176], [5.297, 2.321, 8.683], [10.45, 8.149, 7.426], [1.056, 3.74, 7.997], [5.495, 8.058, 12.046], [9.045, 8.014, 8.256], [8.076, 9.159, 7.678], [3.088, 6.082, 24.38], [4.655, 7.757, 18.685], [10.083, 6.082, 24.376], [9.989, 8.877, 18.828], [6.569, 7.488, 20.359], [4.83, 6.408, 20.29], [1.443, 7.83, 18.74], [8.286, 1.042, 20.298], [10.076, 3.272, 24.436], [3.082, 0.831, 24.386], [1.334, 2.123, 24.014], [1.338, 0.87, 22.43], [9.928, 3.69, 19.082], [10.09, 9.961, 22.916], [10.088, 0.833, 24.388], [1.334, 3.596, 22.628], [4.835, 7.371, 24.012], [8.319, 4.98, 18.773], [6.567, 10.268, 20.676], [6.585, 8.521, 24.439], [8.321, 6.419, 20.244], [6.581, 0.831, 24.372], [3.099, 8.933, 19.223], [8.343, 0.864, 22.43], [3.086, 4.709, 22.909], [10.185, 2.224, 20.4], [3.131, 4.989, 20.726], [8.359, 10.252, 18.766], [6.597, 3.694, 19.279], [6.403, 9.162, 16.854], [10.081, 4.707, 22.91], [8.321, 6.118, 22.43], [1.339, 6.322, 20.289], [4.858, 1.112, 20.293], [1.552, 10.642, 18.578], [6.578, 4.711, 22.913], [3.088, 3.274, 24.437], [10.09, 7.454, 20.384], [3.085, 8.524, 24.438], [10.301, 8.944, 16.82], [3.08, 7.517, 20.662], [8.175, 2.482, 18.81], [8.34, 8.842, 22.627], [2.913, 2.24, 20.217], [6.58, 6.079, 24.391], [10.156, 10.164, 20.667], [4.823, 0.862, 22.425], [5.019, 2.516, 18.777], [6.586, 9.953, 22.909], [6.578, 3.272, 24.437], [4.71, 10.285, 18.818], [4.836, 8.838, 22.619], [1.802, 0.529, 15.731], [4.83, 2.122, 24.006], [3.273, 3.757, 18.943], [4.832, 3.586, 22.611], [6.575, 4.999, 20.795], [8.334, 7.371, 24.014], [1.338, 8.842, 22.617], [1.34, 6.119, 22.425], [8.328, 3.592, 22.618], [1.297, 1.004, 20.405], [1.338, 7.375, 24.008], [3.087, 9.96, 22.911], [4.84, 6.115, 22.428], [6.535, 8.987, 18.737], [3.028, 10.226, 20.81], [10.065, 4.966, 20.773], [8.331, 2.125, 24.008], [10.09, 8.521, 24.44], [4.906, 5.034, 18.736], [6.584, 2.272, 20.721], [4.466, 6.555, 16.015], [10.555, 2.593, 17.517], [6.79, 10.5, 10.246], [4.697, 1.046, 15.893], [0.292, 3.684, 13.32], [2.771, 2.903, 17.239], [10.784, 5.369, 16.184], [8.419, 1.106, 16.146], [1.319, 4.801, 18.857], [1.524, 1.559, 17.184], [8.349, 7.718, 18.577], [2.874, 4.172, 12.546], [8.064, 7.679, 15.316], [0.863, 9.517, 15.476]]}, "run_times": ["melt and quench of 2 cells with the learned potential PET-MAD, 64 runs (158 atoms): 3,193 to 6,081 s each on 4 vCPUs (AMD EPYC).", "r²SCAN relaxation, 125 runs (158 atoms): 126 to 1,366 s each on 16 vCPUs (AMD EPYC, Intel Xeon).", "HSE06 single point, 4 runs (158 atoms): 643 to 978 s each on 16 vCPUs (AMD EPYC, Intel Xeon)."]}